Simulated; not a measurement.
{"formula": "SrCuScTeS2", "space_group": "Cmcm", "property": "large polarons", "method": {"name": "r²SCAN, by Fröhlich's model and Feynman's solution of it, from the band masses, the Born charges and the vibrations at Γ", "program": "dft", "known_error": "In our tests on six simple semiconductors and halides, the electrons' coupling lay within 20% of the value that follows from measurements in five (listed by Devreese, arXiv:cond-mat/0004497) and was half of it in CuCl (whose measured phonon we took from memory), and holes, edges of d or f bands and compounds of Pb, Bi or Po weren't tested."}, "notes": ["Spin–orbit coupling is left out. Where an edge is made of the levels of Te, other than s levels, it can change that carrier's mass severalfold, and the other values change with the mass.", "Masses are in electron masses, at the polar phonons' energy from each band edge, and α is the Fröhlich coupling. The model leaves out short-range forces, which can trap a carrier whatever its α.", "Here k is in the reciprocal vectors of the cell that is given.", "The remaining notes are on the crystal's structure and ground state.", "r²SCAN puts Cu's and Ag's filled d levels too high, so such a compound's gap is typically 0.6 to 1.1 eV too narrow, and can close."], "caution": "Some of these results are doubtful; see the notes after them.", "structure": {"cell": {"a": 3.921, "b": 13.939, "c": 10.528}, "sites": [["Sr", "4c", 0, 0.2112, 0.25], ["Cu", "4c", 0, 0.5208, 0.25], ["Sc", "4a", 0, 0, 0], ["Te", "4c", 0, 0.9012, 0.25], ["S", "8f", 0, 0.3853, 0.5715]], "relaxed_in": "r²SCAN", "starting_structure": "a calculated one from the Open Quantum Materials Database"}, "values": {"electron_frohlich_coupling": 1.88, "electron_polaron_binding_meV": 57, "electron_polaron_mass_m_e": 1.5, "hole_frohlich_coupling": 1.42, "hole_polaron_binding_meV": 43, "hole_polaron_mass_m_e": 0.66, "mean_longitudinal_polar_phonon_meV": 30}, "ground_state": {"method": "r²SCAN", "program": "dft", "energy_above_hull_meV_per_atom": 94, "magnetic_order": "none"}, "notes_on_the_results": {"notes": ["ε∞ is 7.37 and ε₀ is 18.4, and 1/ε∞ − 1/ε₀, as a mean over directions, is 0.0809. The longitudinal polar modes that screen most lie between 22 and 39 meV.", "Electrons, at the zone-boundary point k = (0, 1, 0): the conductivity mass is 0.92, and α uses ⟨√m⟩² = 1.1. Summed over the polar modes, α is 1.88, and with a mean phonon of 30 meV the length √(ħ/2mω) is 10.6 Å. The polaron is bound by 57.4 meV, and its mass is 1.5. With the band's anisotropy, the coupling is taken to add to the polaron's mass as α = 2.34 would in a round band. By direction and band, the masses run from about 0.43 to 3.5 or more, so one mass stands for them only roughly.", "Holes, at Γ: the conductivity mass is 0.42, and α uses ⟨√m⟩² = 0.63. Summed over the polar modes, α is 1.42, and with a mean phonon of 30 meV the length √(ħ/2mω) is 14.3 Å. The polaron is bound by 42.6 meV, and its mass is 0.66. With the band's anisotropy, the coupling is taken to add to the polaron's mass as α = 2.24 would in a round band. By direction and band, the masses run from about 0.16 to 6.6 or more, so one mass stands for them only roughly. At 0.45 Å⁻¹ from this edge the band is still within 0.03 eV of it, where even the heaviest fitted mass would put it 0.12 eV away. So the band is flatter along that way than the model takes it to be, or has another valley there, and these carriers' values are rough.", "With so narrow a calculated gap, ε∞ and a light band's mass can be far off, and the polarons' values with them."]}, "run_times": {"this_property": ["r²SCAN DFPT Γ-point phonons, permittivity and Born charges with their ground state (12 atoms, 144 k-points, further k-points of its own for the field's response): 1.7 min on 16 vCPUs (AMD EPYC).", "r²SCAN single point with band energies, 2 runs (12 atoms, 96 k-points, bands at 56 k-points): 10 to 12 s each on 16 vCPUs (Intel Xeon).", "Together these used 33 vCPU-minutes."]}}